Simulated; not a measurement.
{"formula": "Zr11VO24", "space_group": "P1", "property": "orbital make-up of the electronic states", "method": {"name": "r²SCAN+U (U = 1 eV on V), with Löwdin's projections of the states", "program": "our DFT code", "known_error": "In our tests on eleven compounds of Cr to Ni, VASP's U, which acts on other orbitals than our DFT code's, gave the d states 1 to 9 points more of the valence edge, in one made the lowest empty state another band's, and moved the d states' centre up by up to 0.4 eV and the anion's p down by up to 0.6 in the five where those were compared, while another choice of orbitals often changes a share by 10 to 60% of itself."}, "notes": ["Our DFT code projects the states on free atoms' orbitals, made orthogonal by Löwdin's method, and our own script averages over energy, so counts and shares are approximate.", "A shell's centre is the mean energy of the middle 80% of its filled states, over all its element's atoms, and its marks are the means around their 10% and 90% points. Its count includes its share of the bonds, so a formally empty shell has one too.", "What a shell has below the lowest energy that is counted, as in the 2s bands of N, O and F, is left out, so its count can be short.", "Energies are from the valence-band top, and states are counted down to −12 eV. A shell may have gaps between its marks, so its centre is a mean and needn't be a level. Weight in a distant band can pull a mark far out, and the centre too.", "The U lowers the filled states of the shell that it acts on and raises the empty ones, so these figures depend on its size.", "The shares of the highest filled and the lowest empty state are means over any states that are degenerate with them. Those within 0.3 eV can differ, since a flatter band nearby can outweigh that state.", "The rest of the states lies in shells that aren't named, such as most elements' outer s, or in no orbital, as between the atoms. Most metals' empty p shells aren't projected on, so their neighbours' counts and shares take in part of that weight.", "The remaining notes are on the crystal's structure and ground state.", "r²SCAN+U can choose the wrong magnetic order, or give one to a crystal that really has none.", "A U can give moments to a compound with one d electron that really has none, as it does the metal SrVO₃, and VO₂, whose ions really pair."], "caution": "The crystal's structure or ground state is in some doubt; see the notes after the results.", "values": {"filled_shells": {"Zr 4d": {"electrons_per_atom": 1.7, "centre_eV": -4.29, "lower_mark_eV": -5.5, "upper_mark_eV": -2.3}, "V 3d": {"electrons_per_atom": 2.9, "centre_eV": -3.23, "lower_mark_eV": -5.4, "upper_mark_eV": 0.0}, "O 2p": {"electrons_per_atom": 4.9, "centre_eV": -3.32, "lower_mark_eV": -5.3, "upper_mark_eV": -1.7}}, "shares_within_0.3_eV_of_the_valence_band_top_percent": {"V 3d": 68, "O 2p": 26, "Zr 4d": 4, "the rest": 2}, "shares_within_0.3_eV_of_the_conduction_band_bottom_percent": {"V 3d": 72, "O 2p": 19, "Zr 4d": 6, "the rest": 3}, "shares_of_the_highest_filled_state_percent": {"V 3d": 67, "O 2p": 28, "Zr 4d": 3, "the rest": 2}, "shares_of_the_lowest_empty_state_percent": {"V 3d": 76, "O 2p": 16, "Zr 4d": 6, "the rest": 2}, "other_spins_edge_below_the_valence_band_top_eV": 1.08, "other_spins_edge_above_the_conduction_band_bottom_eV": 0.73, "top_and_bottom_have_opposite_spins": false}, "structure": {"cell": {"a": 6.835, "b": 7.241, "c": 9.508, "alpha": 93.46, "beta": 91.55, "gamma": 115.98}, "sites": [["Zr", "1a", 0, 0, 0], ["Zr", "1a", 0.018, 0.5414, 0.9569], ["Zr", "1a", 0.1313, 0.7771, 0.6467], ["Zr", "1a", 0.1634, 0.3158, 0.598], ["Zr", "1a", 0.3201, 0.6625, 0.3342], ["Zr", "1a", 0.3582, 0.2035, 0.291], ["Zr", "1a", 0.4669, 0.429, 0.975], ["Zr", "1a", 0.6535, 0.3269, 0.6701], ["Zr", "1a", 0.6869, 0.8703, 0.6254], ["Zr", "1a", 0.7953, 0.1084, 0.3061], ["Zr", "1a", 0.8327, 0.6515, 0.2664], ["V", "1a", 0.5311, 0.975, 0.9338], ["O", "1a", 0.0234, 0.4744, 0.7224], ["O", "1a", 0.0295, 0.9896, 0.2237], ["O", "1a", 0.0412, 0.0131, 0.6278], ["O", "1a", 0.065, 0.7137, 0.429], ["O", "1a", 0.0928, 0.6071, 0.1691], ["O", "1a", 0.1229, 0.3113, 0.9755], ["O", "1a", 0.1239, 0.3274, 0.3747], ["O", "1a", 0.0898, 0.8176, 0.8684], ["O", "1a", 0.3631, 0.1315, 0.0457], ["O", "1a", 0.3614, 0.6555, 0.5593], ["O", "1a", 0.3997, 0.3849, 0.7626], ["O", "1a", 0.3912, 0.7131, 0.9545], ["O", "1a", 0.4203, 0.2634, 0.5043], ["O", "1a", 0.445, 0.9673, 0.3042], ["O", "1a", 0.4578, 0.9927, 0.7202], ["O", "1a", 0.4576, 0.4971, 0.2078], ["O", "1a", 0.6901, 0.8108, 0.3881], ["O", "1a", 0.6991, 0.3216, 0.8944], ["O", "1a", 0.7341, 0.0522, 0.09], ["O", "1a", 0.7111, 0.3469, 0.2924], ["O", "1a", 0.7621, 0.9533, 0.84], ["O", "1a", 0.7719, 0.632, 0.6382], ["O", "1a", 0.7868, 0.6613, 0.0436], ["O", "1a", 0.7894, 0.1651, 0.5418]], "relaxed_in": "r²SCAN+U (U = 1 eV on V)", "starting_structure": "a calculated one from the Materials Project"}, "ground_state": {"method": "r²SCAN+U", "program": "our DFT code", "energy_above_hull_meV_per_atom": 20, "magnetic_order": "ferromagnetic", "kind_of_order_is_decided_in_this_method": false}, "notes_on_the_results": {"notes": ["The remaining notes are on the crystal's structure and ground state.", "The magnetic order is undecided, since the lowest states are too close to rank with confidence.", "The electrons with a U may settle in several states, and this is the lowest that a search found in this cell."]}, "run_times": {"this_property": ["Our DFT code, r²SCAN+U single point with density of states (36 atoms, 48 k-points, 486-point k-mesh for the density of states, spin-polarised): 9.4 min on 16 vCPUs (AMD EPYC)."]}}